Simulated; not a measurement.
{"formula": "Li2CdSiO4", "space_group": "Pmn2_1", "property": "Pockels effect", "method": {"name": "r²SCAN perturbation theory for χ⁽²⁾, the Raman tensors, the Born charges and the vibrations at Γ, in a clamped cell at 0 K and at low optical frequency", "program": "The DFT code, with our own scripts for combining those by Veithen, Gonze and Ghosez's formula", "known_error": "In our tests on ten bulk crystals with gaps over 1.5 eV in r²SCAN, a main entry was typically 16% from the measured one and 0.6 to 1.3 times it, but three or four times off against films of AlN and GaN, and other entries were rougher."}, "notes": ["r is in Voigt's notation, with x, y and z along a, b and c. Symmetry gives the entries that aren't listed, and all change sign in the inverted crystal.", "Each largest value is over all polarisations of the light and directions of the field. The field's sense, which isn't given, is the one that makes r positive, and its parts' signs follow that.", "A field E changes the refractive index n by −n³rE/2.", "The remaining notes are on the crystal's structure and ground state.", "The gap in r²SCAN is typically 20 to 30% too narrow, by our tests."], "structure": {"cell": {"a": 6.505, "b": 5.323, "c": 5.043}, "sites": [["Li", "4b", 0.2495, 0.1703, 0], ["Cd", "2a", 0, 0.3226, 0.4962], ["Si", "2a", 0, 0.6871, 0.0071], ["O", "2a", 0, 0.3854, 0.9329], ["O", "2a", 0, 0.7112, 0.3305], ["O", "4b", 0.2024, 0.8272, 0.8831]], "relaxed_in": "r²SCAN", "starting_structure": "a calculated one from the Materials Cloud three-dimensional crystals database, as copied in the data set Massive Atomic Diversity"}, "values": {"largest_r_pm_per_V": 1.3, "largest_n3r_pm_per_V": 7.06, "largest_n3r_over_the_permittivity_along_the_field_pm_per_V": 0.95, "of_the_largest_r": {"light_polarised": "along c", "field": "along c", "electrons_part_pm_per_V": 0.18, "ions_part_pm_per_V": 1.12, "clamped_permittivity_along_the_field": 7.45, "vibrations_that_give_most": [{"frequency_cm-1": 435, "part_pm_per_V": 0.63, "kinetic_energy": "71% on O and 27% on Li"}, {"frequency_cm-1": 893, "part_pm_per_V": 0.2, "kinetic_energy": "58% on O and 42% on Si"}, {"frequency_cm-1": 169, "part_pm_per_V": 0.18, "kinetic_energy": "41% on Cd, 39% on O and 14% on Si"}]}, "r_pm_per_V": {"r33": 1.3, "r23": -0.82, "r13": -0.6, "r42": -0.54, "r51": -0.1}, "electrons_parts_pm_per_V": {"r33": 0.18, "r23": -0.16, "r13": 0.16, "r42": -0.15, "r51": 0.16}, "ions_parts_pm_per_V": {"r33": 1.12, "r23": -0.66, "r13": -0.76, "r42": -0.39, "r51": -0.26}, "refractive_indices_for_light_polarised": {"along a": 1.775, "along b": 1.705, "along c": 1.757}}, "ground_state": {"method": "r²SCAN", "program": "dft", "energy_above_hull_meV_per_atom": 0, "magnetic_order": "none"}, "notes_on_the_results": {"notes": ["The electrons' response keeps r²SCAN's own gap, which is about 3.6 eV on its k-mesh, though a mesh can miss the band edges. The cell is clamped, as above its acoustic resonances, so the part that a piezoelectric strain adds is left out.", "The product n³r is largest for about the same light and field as r.", "The ratio of n³r to the clamped permittivity along the field is largest for about the same light and field as r."]}, "run_times": {"this_property": ["r²SCAN DFPT Raman tensors and χ⁽²⁾ with their ground state (16 atoms, 3×3×3 k-mesh, 100-point k-mesh for the density and further k-points of its own for the field's response): 87 s on 16 vCPUs (Intel Xeon).", "r²SCAN DFPT Γ-point phonons, permittivity and Born charges with their ground state (16 atoms, 72 k-points, further k-points of its own for the field's response): 25 s on 16 vCPUs (AMD EPYC).", "Together these used 30 vCPU-minutes."]}}